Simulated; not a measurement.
{"formula": "NiRuPt2", "space_group": "Pmmm", "property": "altermagnetism and spin splitting", "method": {"name": "r²SCAN", "program": "dft", "known_error": "Its classing of a given order agreed with a second analysis for all 137 antiferromagnets in our tests, so it is as sure as the calculated order and structure."}, "notes": ["The values leave out spin–orbit coupling.", "The remaining notes are on the crystal's structure and ground state.", "The magnetic orders were compared without spin–orbit coupling, which is strong on Ru, and can change which is lowest.", "r²SCAN can give a metal moments that are too large, or that the real one lacks, and can choose the wrong order."], "values": {"is_altermagnet": false, "largest_spin_moment_within_a_sphere_μB": 1.04}, "structure": {"cell": {"a": 2.71, "b": 3.818, "c": 5.357}, "sites": [["Ni", "1a", 0, 0, 0], ["Ru", "1c", 0, 0, 0.5], ["Pt", "2t", 0.5, 0.5, 0.2476]], "relaxed_in": "r²SCAN", "starting_structure": "a calculated one from the Alexandria database"}, "ground_state": {"method": "r²SCAN", "program": "dft", "energy_above_hull_meV_per_atom": 83, "magnetic_order": "antiferromagnetic"}, "notes_on_the_results": {"notes": ["In the calculated order, spins are parallel out to 2.68 Å, and opposed in half of the Ni–Ni pairs at 2.71 Å and in half of the Ru–Ru pairs at 2.71 Å. The real crystal's pattern can be another.", "It isn't an altermagnet, since a translation takes one spin's atoms to the other's, which makes the two spins' bands the same at every k-point. None of the orders that were searched is one."]}}